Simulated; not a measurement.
{"formula": "AlV4S8", "space_group": "F-43m", "property": "the gap and the moments in HISS, a hybrid with two range separations", "method": {"name": "a middle-range hybrid, starting from the crystal as relaxed in r²SCAN", "program": "dft", "run_in": "HISS", "in_general": "HISS has exact exchange only at middle range (Lucero et al., 2012). Spin–orbit coupling and zero-point motion are left out. Allowing for those, in our tests it usually beat HSE06 in main-group semiconductors above 1.5 eV (tetrahedral ones mostly within 0.3), copper and silver halides, and wide-gap ionic crystals, though there it stays too narrow. Narrower gaps were too wide, and transition-metal oxides' by up to 3 eV. The DFT code gives the levels and the moments, and our own scripts find the band edges among them.", "caveats": ["The ground state's runs didn't search the filling of the open d or f shell, so a state of lower energy, perhaps with a gap, may have been missed.", "Those differ slightly, which adds to the error of any difference between the runs, and can by itself fail a check.", "The authors of HISS fitted its three parameters partly to the band gaps of a small set of solids, and this crystal may have been among them."]}, "notes": ["The DFT code calculated the crystal as relaxed in r²SCAN, with no atom moved and in its magnetic order, in HISS, which has exact exchange only at middle range, on PBE: at most 36%, where two electrons are 0.8 Å apart, and none where they meet or are far apart."], "caution": "Some of these results are doubtful; see the notes after them.", "values": {"band_gap_by_HISS_in_eV": 0, "excess_of_the_least_direct_gap_over_the_band_gap_by_HISS_in_eV": null}, "structure": {"cell": {"a": 9.701}, "sites": [["Al", "4a", 0, 0, 0], ["V", "16e", 0.3939, 0.3939, 0.3939], ["S", "16e", 0.1346, 0.1346, 0.1346], ["S", "16e", 0.6284, 0.6284, 0.6284]], "relaxed_in": "r²SCAN", "starting_structure": "a calculated one from the Materials Project"}, "notes_on_the_results": {"notes": ["Band gap (HISS): none. It is a half-metal in HISS: the minority spin has a gap of 2.23 eV, with the Fermi level about 1.9 eV above the gap's lower edge. The run keeps the crystal's symmetry, so it could miss a gap that needs orbitals or charges to order. That is from a start with a U on the d or f orbitals (but none in the result), which ends 11 meV per atom below the usual start, with no atom moved.", "Band gap (r²SCAN): none, so it is a metal. The density of states at the Fermi level, averaged over about 0.1 eV, is 0.22 per eV per atom. Its spin polarisation is 100%, in favour of the minority spin. It is a half-metal: the majority spin has a gap of 1.10 eV, with the Fermi level 0.73 eV above the gap's lower edge.", "Moments in HISS: V 1.71 (1.15 before), S2 0.21 (0.09 before) μB, with a net moment of 7.00 μB per formula unit. This run's coarser k-mesh can itself move a metal's moments by about 0.05 μB."], "on_the_method": {"caveats": ["The run keeps the crystal's symmetry, so it could miss a gap that needs orbitals or charges to order. That is from a start with a U on the d or f orbitals (but none in the result), which ends 11 meV per atom below the usual start, with no atom moved."]}}, "run_times": {"this_calculation": ["HISS single point with band energies, 2 runs (13 atoms, 4×4×4 k-mesh, bands at 1 k-point, spin-polarised): 51 to 53 s each on 16 vCPUs (AMD EPYC).", "PBEsol+U single point (13 atoms, 16 k-points, spin-polarised): 9 s on 4 vCPUs (Intel Xeon).", "PBEsol+U search for the lowest filling of the orbitals (13 atoms, 16 k-points, spin-polarised, light settings): 60 s on 4 vCPUs (Intel Xeon).", "PBEsol+U single point, 5 runs (13 atoms, 16 k-points, spin-polarised): 7 to 31 s each on 4 vCPUs, summing to 97 s.", "HISS single point (13 atoms, 4×4×4 k-mesh, spin-polarised): 58 s on 16 vCPUs (Intel Xeon).", "Together these used 54 vCPU-minutes."]}}